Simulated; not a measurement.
{"fragment": "RuCp2", "formula": "RuC10H10", "covered_by": "NH*, 12 in the cell, or 7.5 a nm²", "abbreviations": {"Cp": "cyclopentadienyl, C5H5"}, "face": "Ru(0001)", "about": "Part of a network of reactions for the thermal atomic layer deposition of Ru on itself. The slab was cut from the crystal at rev-vdW-DF2's lattice (a = 2.711, c = 4.276 Å), and is 6.4 Å thick, with its lowest 50% of atoms held. In rev-vdW-DF2's tests of this slab with Cl, CO and an adatom, a finer k-mesh than the energies' moved an energy of adsorption by up to 0.01 eV (0.5%), a wider cell (where the site was the same) by 0.01 eV (0.6%), and more held layers by 0.07 eV (3.3%), where the percentages are of those energies' mean size.", "method": "Plane-wave PAW DFT in our DFT code. rev-vdW-DF2 made the structures and vibrations, from starts that learned potentials proposed, and r²SCAN+rVV10, optB88-vdW and RPBE are single points on those structures. optB88-vdW is close kin to rev-vdW-DF2, so their agreement shows little. RPBE has no dispersion, so it binds large fragments too weakly, to the slab and to each other. A star marks what is adsorbed. Energies are electronic, with no zero-point energy unless they say so. PET-MAD ran with D3 dispersion. The slab is Ru100, with its lowest 50 atoms held, in a cell of 1.59 nm² by 27.5 Å, with a dipole correction. Its k-mesh is 2×2 shifted for structures and 3×3 shifted for energies, which are extrapolated from a Gaussian smearing of 0.2 eV. Each energy had a search for lower electronic states. rev-vdW-DF2's also tested for a magnet, and the other methods have spin only where it found one. In a bond or a structure the slab's atoms are marked (s) and the layer's (l), and z is from the slab's highest atom under the layer alone. Atoms count as bonded within 1.22 times the sum of their covalent radii plus 0.1 Å, and hollows of different stacking aren't told apart. Wavenumbers are with the slab held still, so by the reduced mass the stretch of a bond to one of its atoms is too low, by up to about half where that atom is much the lighter. The layer is held still too, so the stretch of a heavy atom's bond to one of its light atoms can be several times too low. The layer's copies are spectators, and whatever the equation names is added to them. Every structure has that same count, which stay whole on the slab but are arranged anew, and its energy is taken against the layer alone, as its own search arranged it, which needn't be the lowest way. What is added can squeeze the spectators into the rest of a small cell, which can cost more than on a wide face at this coverage. Only a metal atom that is added, bare or in a complex, may bond to spectators, and not if one of its ligands is their like. Any other bond to one counts as another species, and so as another step. Whether such a layer would form, or last at a process's temperature, isn't tested here.", "the_layer_alone_in_rev-vdW-DF2": {"copies_by_their_bonds": {"N to 3 Ru": 12}}, "known_errors": ["Against 9 binding energies of H, O and small molecules on Ru, Rh and Ir, derived from measurements, the mean absolute error was 0.33 eV (29% of the mean size) in rev-vdW-DF2, 0.49 (43%) in r²SCAN+rVV10, 0.33 (29%) in optB88-vdW and 0.29 (25%) in RPBE. In rev-vdW-DF2, all of them were too strong. RPBE's error is mostly that of NH₃ and two alkanes, which it binds too weakly or not at all. In rev-vdW-DF2, 7 differences between them of over 0.2 eV (0.61 on average) were 25% off, and 100% had the right sign. So rev-vdW-DF2 missed our pass mark (0.2 eV and 25%, with differences under 50% off and 85% right in sign). Trends between faces are barely tested. No measured case had a halogen, a precursor or a large ligand, or was on Mo or a compound.", "In all 26 whole reactions that were checked against tabulated enthalpies (of metal halides, carbonyls and RuO₄), all four methods put the way from the gaseous precursor to the film too far uphill, by a mean 1.6 to 1.9 eV a molecule (47% to 57% of the mean size). Their spread doesn't show this error, and how it's shared among the steps is unknown.", "That check is of clean faces. Among spectators only two values were checked, water's binding among O on Ru and CO's barrier to burning among O on Rh (with 0.44 of a layer, against the measured 0.5), and the mean absolute error was 0.18 eV (20% of the mean size) in rev-vdW-DF2, 0.33 (37%) in r²SCAN+rVV10, 0.18 (21%) in optB88-vdW and 0.27 (30%) in RPBE. These are too few for a pass.", "A lower arrangement may exist. A fragment that is no step's reactant has seldom had such a start.", "Of 161 random states and tops on covered faces, a search twice as long from another seed found one lower by over 0.1 eV for 29 (18%), by 1.12 eV at most, and only a higher one for 25. It found one for 1 of the 2 that had none.", "In 14 random cases with no spin in the narrower cells, VASP's r²SCAN+rVV10 gave the saddles' heights over their two ends within 0.008 eV of this program's on average (1.0% of their mean size), and 0.04 eV at worst."], "search": "The learned potential PET-MAD relaxed 56 starts, and then 32 changes to the lowest. The starts brought the free molecule down onto the layer or into a hole in it, or took its poses from the clean face, so a lower form may lie behind a barrier. Another learned potential relaxed the lowest again. DFT relaxed 5 of the proposed structures.", "reaction": "RuCp2(g) → RuCp2*", "its_energy_eV": {"covered": {"rev-vdW-DF2": -0.77, "r²SCAN+rVV10": -1.0, "optB88-vdW": -0.96, "RPBE": 0.31, "range": "1.31 eV, 172% of their mean size (0.23 eV without RPBE)", "signs": "differ, but only by RPBE's"}, "clean": {"rev-vdW-DF2": -1.12, "r²SCAN+rVV10": -1.43, "optB88-vdW": -1.06, "RPBE": 0.53}}, "rise_from_the_clean_face_eV": {"rev-vdW-DF2": 0.35, "r²SCAN+rVV10": 0.43, "optB88-vdW": 0.1, "RPBE": -0.22, "range": "0.65 eV, 236% of their mean size (0.33 eV without RPBE)", "signs": "differ, but only by RPBE's"}, "in_rev-vdW-DF2": {"bonded": "no bond to the slab", "bonded_on_the_clean_face": "C to 1 Ru (×3)", "bonds_to_the_slab_Å": "none, and the nearest contact is 2.60 Å", "own_bonds_Å": {"Ru1–C2": 2.19, "Ru1–C4": 2.21, "C2–C4": 1.43, "Ru1–C6": 2.21, "C4–C6": 1.43, "Ru1–C8": 2.19, "C6–C8": 1.43, "Ru1–C10": 2.18, "C2–C10": 1.44, "C8–C10": 1.44, "Ru1–C12": 2.2, "Ru1–C14": 2.18, "C12–C14": 1.43, "Ru1–C16": 2.18, "C14–C16": 1.43, "Ru1–C18": 2.2, "C16–C18": 1.43, "Ru1–C20": 2.22, "C12–C20": 1.43, "C18–C20": 1.43}, "bader_charge_e": -0.01, "bader_charges_e": {"Ru1": 0.59, "C2": -0.12, "C4": -0.11, "C6": -0.11, "C8": -0.11, "C10": -0.11, "C12": -0.11, "C14": -0.1, "C16": -0.1, "C18": -0.11, "C20": -0.11}, "work_function_eV": {"the_layer_alone": 3.21, "with_it": 3.06}, "wavenumbers_cm-1": "25 31 45 47 63 71 84 150 165 323 374 381 386 432 433 570 573 589 590 787 792 793 797 804 806 820 824 828 834 863 870 880 889 980 983 989 993 1030 1033 1039 1042 1096 1100 1232 1237 1333 1334 1353 1353 1391 1393 1396 1397 3036 3082 3112 3118 3120 3125 3132 3135 3144 3146", "to_the_nearest_spectators_Å": ["H3–H(l) 2.45", "H13–H(l) 2.54", "H19–H(l) 2.69"], "structure_Å": "Ru1 0.00 0.00 4.70; C2 -0.09 -2.18 4.48; H3 -1.01 -2.74 4.41; C4 0.67 -1.64 3.39; H5 0.43 -1.74 2.33; C6 1.82 -0.98 3.93; H7 2.59 -0.49 3.33; C8 1.77 -1.10 5.35; H9 2.50 -0.71 6.06; C10 0.59 -1.84 5.70; H11 0.28 -2.11 6.70; C12 -0.02 2.19 4.50; H13 0.80 2.79 4.11; C14 -0.22 1.82 5.88; H15 0.42 2.09 6.71; C16 -1.43 1.06 5.95; H17 -1.87 0.64 6.86; C18 -1.98 0.96 4.63; H19 -2.90 0.45 4.36; C20 -1.11 1.66 3.74; H21 -1.25 1.79 2.66; H(l) -1.64 -3.63 2.21; H(l) 2.41 3.34 2.23; H(l) -4.45 0.99 2.23"}, "notes": ["RuCp2* is bound differently on the clean face (C to 1 Ru (×3)), so the two faces' values are of unlike states."], "run_times": ["a search for a fragment's layers with the learned potential PET-MAD (162 atoms): 2,599 s on 16 vCPUs (AMD EPYC).", "anneals by molecular dynamics, and relaxations with a learned potential, and not DFT (124 atoms): 93 s on one shared H100.", "relaxations with a learned potential, and not DFT, 2 runs (124 to 145 atoms): 1 to 3 s each on one shared H100.", "rev-vdW-DF2 relaxation of a slab in our DFT code, 9 runs (124 to 145 atoms): 105 to 1,139 s each on 16 vCPUs (AMD EPYC).", "rev-vdW-DF2 single point on a slab in our DFT code, with a search for lower electronic states, 3 runs (124 atoms): 66 to 900 s each on 16 vCPUs (AMD EPYC).", "a search for a fragment's poses with the learned potential PET-MAD (121 atoms): 428 s on 16 vCPUs (AMD EPYC).", "a search for a fragment's poses among spectators with the learned potential PET-MAD, 2 runs (145 atoms): 408 to 961 s each on 16 vCPUs (AMD EPYC, Intel Xeon).", "r²SCAN+rVV10 single point on a slab in our DFT code, with a search for lower electronic states, 2 runs (124 to 145 atoms): 358 to 590 s each on 16 vCPUs (AMD EPYC).", "optB88-vdW single point on a slab in our DFT code, with a search for lower electronic states, 2 runs (124 to 145 atoms): 111 to 411 s each on 16 vCPUs (AMD EPYC, Intel Xeon).", "RPBE single point on a slab in our DFT code, with a search for lower electronic states, 2 runs (124 to 145 atoms): 78 to 167 s each on 16 vCPUs (AMD EPYC).", "a run of our DFT code that needed more memory (145 atoms): 395 s on 16 vCPUs (AMD EPYC).", "rev-vdW-DF2 single point on a slab in our DFT code, with a search for lower electronic states (145 atoms): 531 s on 32 vCPUs (AMD EPYC).", "rev-vdW-DF2 force constants of an adsorbate by finite differences in our DFT code, 4 runs (145 atoms): 1,428 to 2,262 s each on 16 vCPUs (AMD EPYC)."]}